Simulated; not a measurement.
{"formula": "Na4LiCe3O8", "space_group": "R-3m", "property": "orbital make-up of the electronic states", "method": {"name": "r²SCAN+U (U = 1 eV on Ce), with Löwdin's projections of the states", "program": "dft", "known_error": "We haven't tested it with a U on an f shell, and without a U another choice of orbitals often changes a share by 10 to 60% of itself, and typically moves a centre by 0.1 eV, or by 0.3 for an early metal's d and 0.7 for a metal's p."}, "notes": ["The DFT code projects the states on free atoms' orbitals, made orthogonal by Löwdin's method, and our own script averages over energy, so counts and shares are approximate.", "A shell's centre is the mean energy of the middle 80% of its filled states, over all its element's atoms, and its marks are the means around their 10% and 90% points. Its count includes its share of the bonds, so a formally empty shell has one too.", "What a shell has below the lowest energy that is counted, as in the 2s bands of N, O and F, is left out, so its count can be short.", "Energies are from the Fermi level, and states are counted down to −12 eV. A shell may have gaps between its marks, so its centre is a mean and needn't be a level. Weight in a distant band can pull a mark far out, and the centre too.", "The U lowers the filled states of the shell that it acts on and raises the empty ones, so these figures depend on its size.", "Densities of states are of both spins, and are converged to about 5%, except beside narrow peaks and in dips. Those at the Fermi level are averaged over about 0.1 eV, so beside a steep edge they take in its tail.", "Most metals' empty p shells aren't projected on, so their neighbours' counts and shares take in part of that weight.", "The d shell of Ce is wide enough to take in part of the neighbours' states, so its weight in the filled states and at the Fermi level can be too high.", "These states are calculated without spin–orbit coupling, which would split Ce 4f.", "The remaining notes are on the crystal's structure and ground state.", "r²SCAN+U can choose the wrong magnetic order, or give one to a crystal that really has none."], "caution": "The crystal's structure or ground state is in some doubt; see the notes after the results.", "structure": {"cell": {"a": 6.933, "c": 16.442}, "sites": [["Na", "3a", 0, 0, 0], ["Na", "9e", 0.5, 0, 0], ["Li", "3b", 0, 0, 0.5], ["Ce", "9d", 0.5, 0, 0.5], ["O", "6c", 0, 0, 0.2417], ["O", "18h", 0.1578, 0.8422, 0.0951]], "relaxed_in": "r²SCAN+U (U = 1 eV on Ce)", "starting_structure": "a calculated one from the Alexandria database"}, "values": {"filled_shells": {"Ce 5d": {"electrons_per_atom": 1.4, "centre_eV": -4.4, "lower_mark_eV": -5.1, "upper_mark_eV": -3.3}, "Ce 4f": {"electrons_per_atom": 0.9, "centre_eV": -2.12, "lower_mark_eV": -3.9, "upper_mark_eV": 0.0}, "O 2p": {"electrons_per_atom": 4.9, "centre_eV": -3.63, "lower_mark_eV": -4.9, "upper_mark_eV": -2.7}}, "states_at_the_fermi_level_per_eV_per_atom": 0.51, "mean_states_per_eV_per_atom_in_ranges_from_the_fermi_level": {"−1.5 to 0 eV": 0.042, "−0.3 to 0 eV": 0.21, "0 to 0.3 eV": 0.42, "0 to 1.5 eV": 1.29}, "shares_at_the_fermi_level_percent": {"Ce 4f": 99, "O 2p": 1}, "states_at_the_fermi_level_per_eV_per_atom_of_its_element": {"Ce 5d": 0.011, "Ce 4f": 2.68, "O 2p": 0.007}}, "ground_state": {"method": "r²SCAN+U", "program": "dft", "energy_above_hull_meV_per_atom": 67, "magnetic_order": "ferromagnetic", "kind_of_order_is_decided_in_this_method": false}, "notes_on_the_results": {"notes": ["Within 1.5 eV of the Fermi level the density of states, per eV and atom and averaged over about 0.1 eV, is highest (3.61) at +1.30 eV. Unaveraged, it is under 0.002, as in a gap or a very light band, from about −2.43 to −0.12 eV.", "The remaining notes are on the crystal's structure and ground state.", "One compound that might be among its lowest competing phases, Ce₁₆O₂₇ (from the Materials Project, space group P1, with 86 atoms in its primitive cell), went uncalculated, so the energy above the hull may be too low.", "The magnetic order is undecided, since the lowest states are too close to rank with confidence.", "The electrons with a U may settle in several states, and this is the lowest that a search found in this cell.", "The ground state's Fermi level lies about 0.1 eV above a gap of about 2.3 eV, with 1 electron between them for every 16 atoms, and about 0.1 eV below a gap of about 0.7 eV, with 2 holes between them for every 16 atoms.", "The crystal comes out as a metal with its U, which suits insulators: a U favours moments, and an order of charges or orbitals that would open a gap can be missed."]}, "run_times": {"this_property": ["r²SCAN+U single point with density of states (16 atoms, 7×7×7 k-mesh, 12×12×12 k-mesh for the density of states, spin-polarised): 68 s on 16 vCPUs (Intel Xeon)."]}}